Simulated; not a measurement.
{"formula": "SrAlO(BO3)", "space_group": "Pccn", "property": "orbital make-up of the electronic states", "method": {"name": "r²SCAN, with Löwdin's projections of the states", "program": "our DFT code", "known_error": "In our tests on 61 crystals, our DFT code and VASP agreed within 0.05 eV on a centre and 1 point on a share nine times in ten, but another choice of orbitals often changes a share by 10 to 60% of itself, and typically moves a centre by 0.1 eV, or by 0.3 for an early metal's d and 0.7 for a metal's p."}, "notes": ["Our DFT code projects the states on free atoms' orbitals, made orthogonal by Löwdin's method, and our own script averages over energy, so counts and shares are approximate.", "A shell's centre is the mean energy of the middle 80% of its filled states, over all its element's atoms, and its marks are the means around their 10% and 90% points. Its count includes its share of the bonds, so a formally empty shell has one too.", "What a shell has below the lowest energy that is counted, as in the 2s bands of N, O and F, is left out, so its count can be short.", "Energies are from the valence-band top, and states are counted down to −12 eV. A shell may have gaps between its marks, so its centre is a mean and needn't be a level. Weight in a distant band can pull a mark far out, and the centre too.", "The shares of the highest filled and the lowest empty state are means over any states that are degenerate with them. Those within 0.3 eV can differ, since a flatter band nearby can outweigh that state.", "The empty d shell of Sr is projected on for the shares, and not for the counts.", "The d shell of Sr is wide enough to take in part of the neighbours' states, so its weight in the filled states can be too high.", "The remaining notes are on the crystal's structure and ground state.", "A crystal with this formula and space group has been made, but this one began from another, predicted structure, and needn't have the same arrangement of atoms.", "The gap in r²SCAN is typically 20 to 30% too narrow, by our tests."], "caution": "Some of these results are doubtful; see the notes after them.", "structure": {"cell": {"a": 8.871, "b": 15.18, "c": 5.716}, "sites": [["Sr", "8e", 0.1148, 0.1483, 0.1064], ["Al", "8e", 0.2411, 0.551, 0.1368], ["B", "8e", 0.0223, 0.6419, 0.8777], ["O", "8e", 0.0787, 0.6154, 0.0925], ["O", "8e", 0.1003, 0.6207, 0.6754], ["O", "8e", 0.1096, 0.1875, 0.635], ["O", "8e", 0.2274, 0.0137, 0.8883]], "relaxed_in": "r²SCAN", "starting_structure": "a calculated one from the Open Quantum Materials Database"}, "values": {"filled_shells": {"Al 3p": {"electrons_per_atom": 0.7, "centre_eV": -3.23, "lower_mark_eV": -5.6, "upper_mark_eV": -1.2}, "B 2p": {"electrons_per_atom": 1.0, "centre_eV": -3.78, "lower_mark_eV": -5.4, "upper_mark_eV": -2.5}, "O 2p": {"electrons_per_atom": 5.1, "centre_eV": -2.09, "lower_mark_eV": -5.2, "upper_mark_eV": -0.4}}, "shares_within_0.3_eV_of_the_valence_band_top_percent": {"O 2p": 94, "Sr 4d": 3, "the rest": 2}, "shares_within_0.3_eV_of_the_conduction_band_bottom_percent": {"Sr 4d": 4, "O 2p": 2, "Al 3p": 2, "B 2p": 2, "the rest": 90}, "shares_of_the_highest_filled_state_percent": {"O 2p": 97, "Sr 4d": 1, "the rest": 1}, "shares_of_the_lowest_empty_state_percent": {"Sr 4d": 4, "B 2p": 1, "O 2p": 1, "the rest": 94}}, "ground_state": {"method": "r²SCAN", "program": "our DFT code", "energy_above_hull_meV_per_atom": 1, "magnetic_order": "none"}, "notes_on_the_results": {"notes": ["The rest of the states lies in shells that aren't named, such as most elements' outer s, or in no orbital, as between the atoms. At the conduction-band bottom it is so large that the named shells are a poor description. Most metals' empty p shells aren't projected on, so their neighbours' counts and shares take in part of that weight."]}, "run_times": {"this_property": ["Our DFT code, r²SCAN single point with density of states, 2 runs (56 atoms, 45 k-points, 280-point k-mesh for the density of states): 2.2 to 2.3 min each on 16 vCPUs (AMD EPYC).", "Of these, the runs added for the analysis of the shells (methods run: r²SCAN) used 35 vCPU-minutes.", "Of these, the runs added for the analysis of the band edges (methods run: r²SCAN) used 36 vCPU-minutes.", "A calculation may also rest on runs that weren't added for it."]}}